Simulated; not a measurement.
{"material": "amorphous Zr₄₆Zn₃₀Hf₁₄Ta₁₀ oxide", "nominal_atomic_percent": {"Hf": 5.09, "O": 63.64, "Ta": 3.64, "Zn": 10.91, "Zr": 16.73}, "how_its_cells_were_made": "The learned potential PET-MAD-S 1.6 cooled 6 melts of about 101 atoms (starting temperature 3300 to 4100 K) at 72 to 91 K/ps, with its pressure corrected to DFT's, to 45% of their starting temperature, and then to 300 K in a few ps. VASP, in r²SCAN+rVV10 without spin, then relaxed each glass's atoms and volume at 0 K. Springs kept the hot anions from pairing. So fast a quench leaves more disorder than a real glass has, and the composition may really crystallise or unmix.", "cell": "Number 6 of 6. One cell's values scatter about the glass's.", "atoms_in_the_cell": {"Hf": 5, "O": 63, "Ta": 4, "Zn": 11, "Zr": 16}, "structure": {"method": "A learned potential's quench, last relaxed in r²SCAN+rVV10 by our DFT code.", "cubic_cell_side_angstrom": 10.651, "positions_angstrom": {"Hf": [[9.52, 2.13, 9.52], [1.58, 6.23, 4.75], [8.91, 7.64, 1.79], [10.46, 4.27, 7.27], [8.79, 0.45, 2.33]], "O": [[6.99, 5.75, 9.27], [1.62, 9.73, 2.27], [5.6, 8.24, 6.28], [5.68, 7.87, 3.68], [2.48, 7.36, 3.3], [2.6, 9.49, 4.85], [0.55, 5.08, 3.38], [1.25, 2.08, 4.93], [2.27, 3.02, 2.45], [3.03, 9.14, 7.82], [9.64, 9.62, 1.03], [8.71, 7.05, 3.72], [7.52, 3.86, 0.09], [7.26, 1.59, 3.16], [2.23, 1.3, 0.38], [9.86, 0.38, 4.02], [5.44, 4.8, 1.59], [4.58, 0.27, 0.22], [2.57, 6.11, 0.83], [2.94, 1.34, 8.25], [10.61, 0.28, 9.67], [4.92, 0.05, 2.81], [5.71, 2.55, 8.98], [5.19, 7.86, 9.07], [10.42, 8.58, 8.46], [7.13, 4.62, 3.78], [8.12, 0.58, 8.83], [6.82, 7.28, 1.47], [0.36, 2.45, 8.1], [4.08, 8.4, 0.98], [9.28, 3.21, 2.92], [10.6, 1.33, 1.69], [6.2, 2.2, 6.01], [6.92, 9.64, 0.21], [3.59, 3.52, 0.09], [0.7, 10.6, 6.69], [1.99, 9.17, 10.35], [1.75, 4.47, 5.84], [3.68, 3.0, 6.21], [7.81, 6.72, 6.22], [3.25, 6.82, 6.14], [4.5, 0.07, 5.98], [9.1, 3.6, 5.67], [0.84, 7.87, 5.77], [5.5, 10.58, 8.51], [8.24, 1.51, 0.61], [7.79, 9.35, 2.87], [5.61, 5.11, 6.51], [10.38, 3.66, 10.65], [10.04, 5.88, 8.39], [8.9, 5.51, 1.61], [5.75, 2.34, 1.05], [7.81, 8.44, 8.14], [1.91, 4.5, 8.33], [0.3, 7.46, 1.58], [7.06, 10.26, 5.42], [10.29, 5.79, 5.74], [4.29, 2.28, 3.71], [8.8, 7.41, 10.38], [8.84, 3.67, 8.47], [4.39, 5.32, 8.79], [9.26, 8.93, 5.59], [3.3, 4.99, 3.98]], "Ta": [[3.73, 8.82, 6.12], [2.11, 7.85, 1.59], [0.92, 0.02, 0.78], [2.72, 3.21, 4.39]], "Zn": [[6.69, 7.51, 10.25], [7.05, 10.07, 7.35], [6.05, 6.09, 2.92], [1.61, 1.62, 6.83], [2.22, 2.67, 9.47], [9.91, 2.19, 4.62], [3.46, 4.8, 1.95], [0.35, 3.42, 1.86], [6.97, 3.92, 5.7], [2.61, 5.34, 9.83], [1.24, 9.81, 8.4]], "Zr": [[4.04, 9.34, 9.69], [9.28, 5.1, 3.99], [5.54, 4.22, 10.17], [0.52, 9.75, 5.0], [9.71, 7.46, 6.92], [5.73, 9.03, 1.97], [6.45, 0.94, 10.21], [3.91, 1.7, 1.62], [4.76, 1.56, 7.41], [8.95, 5.24, 10.14], [9.0, 9.38, 9.6], [6.26, 6.71, 7.58], [3.55, 4.93, 6.95], [7.39, 8.33, 4.85], [5.83, 0.91, 4.48], [7.36, 3.4, 2.06]]}}, "density": {"method": "The volume that VASP's r²SCAN+rVV10 gave after the learned potential's quench.", "known_error": "It was 4% from the measured density (root mean square) in 45 oxide glasses and dense films.", "g_per_cm3": 6.6}, "thermal_conductivity": {"method": "Calculated by the harmonic theory of Allen and Feldman, in r²SCAN+rVV10 without spin, by our plane-wave PAW DFT code. That relaxed the cell's atoms again at its volume, to 0.003 eV/Å, and found its force constants by perturbation theory, at 500 eV and Γ. They were interpolated to 4×4×4 wavevectors, with the long-ranged forces of the Born charges. A mode's diffusivity sums its couplings to the others by the heat flux, and we gave that sum's delta function a Gaussian's standard deviation of 1.1 meV, which is four spacings of the lower half of the modes. The modes have Bose–Einstein statistics, and the structure is frozen at every temperature. Anharmonicity, the long free paths of sound waves, any electrons' heat and a film's interfaces are left out.", "known_error": "It usually reads low, and it failed its check on films. For about 55 bulk oxide glasses at room temperature, it gave a median 0.8 of the measured value, and 0.65 to 1.1 for eight in ten. About a quarter of those were measured as diffusivities, which we multiplied by our own heat capacities. For 19 oxide and nitride films the median was 0.8 too, but that range was 0.5 to 1.6, and it predicted the changes between one laboratory's films no better than assuming none. In–Zn and In–Ga–Zn oxides read 0.45 to 0.75, and no oxide of Hf or Zr could be checked. Other temperatures are nearly unchecked, and the cold values can be much lower still, as Si₃N₄'s was at 100 K.", "at_300_k_w_per_m_k": 0.933, "along_x_y_and_z_at_300_k_w_per_m_k": [0.883, 0.953, 0.963], "by_temperature_w_per_m_k": {"100 K": 0.458, "150 K": 0.642, "200 K": 0.775, "250 K": 0.868, "300 K": 0.933, "400 K": 1.01, "500 K": 1.05, "600 K": 1.08}}, "dielectric_response": {"method": "Perturbation theory in r²SCAN+rVV10 by our DFT code, on a shifted 2×2×2 mesh, with the ions' part from the harmonic modes at Γ. One soft mode can dominate that part in a cell.", "known_error": "These weren't themselves checked against measurements. In 356 oxide cells both constants were a median 2% above those of a method in VASP, whose static constant erred by about 25% against measured oxides. That one was 1.6 to 1.8 times too high for five of nine films with much La or Zr, and only 0.4 to 0.6 of the four highest measured constants, those of Nb₂O₅, SrTa₂O₆, LaLuO₃ and a bismuth borate.", "electronic_dielectric_constant": 4.52, "static_dielectric_constant": 22.9, "mean_born_charges_e": {"Hf": 5.07, "O": -2.47, "Ta": 5.94, "Zn": 2.26, "Zr": 5.12}}, "run_times": ["r²SCAN+rVV10 relaxation, perturbation theory with a field and Allen–Feldman sums in our DFT code (99 atoms): 610 s on 16 vCPUs (AMD EPYC)."]}